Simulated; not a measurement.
{"formula": "Na3Zn2RuO6", "space_group": "C2/m", "property": "band gap", "method": {"name": "HSE06, without phonons or spin–orbit coupling", "program": "dft", "known_error": "In our one test on a magnet of a 4d or 5d metal HSE06's gap was about 2 eV wider than the measured one, and in 44 magnetic insulators of 3d metals it missed by 0.7 eV on average."}, "notes": ["Whether the gap is direct is judged in the zone of the magnetic cell, which is twice as large as the crystal's primitive cell and folds its bands.", "The remaining notes are on the crystal's structure and ground state.", "r²SCAN can choose the wrong magnetic order, or give one to a crystal that really has none."], "caution": "The crystal's structure or ground state is in some doubt; see the notes after the results.", "values": {"band_gap_eV": 2.5, "gap_type": "indirect, but nearly direct", "least_direct_gap_eV": 2.51}, "structure": {"cell": {"a": 5.318, "b": 9.206, "c": 5.576, "beta": 108.65}, "sites": [["Na", "2a", 0, 0, 0], ["Na", "4g", 0, 0.3283, 0], ["Zn", "4h", 0, 0.1665, 0.5], ["Ru", "2d", 0, 0.5, 0.5], ["O", "4i", 0.2579, 0, 0.704], ["O", "8j", 0.2244, 0.3442, 0.7059]], "relaxed_in": "r²SCAN", "starting_structure": "a calculated one from the Alexandria database"}, "ground_state": {"method": "r²SCAN", "program": "dft", "energy_above_hull_meV_per_atom": 18, "band_gap_eV": 1.26, "magnetic_order": "antiferromagnetic"}, "notes_on_the_results": {"notes": ["The remaining notes are on the crystal's structure and ground state.", "A non-collinear magnetic order, of which none was calculated, is likely to be lower.", "The ground state leaves out spin–orbit coupling, which is strong on Ru, and can change or remove the moments, and with them the order and any gap."]}, "run_times": {"this_property": ["HSE06 single point with band energies (24 atoms, 32 k-points, bands at 8 k-points, spin-polarised): 48 s on 16 vCPUs (AMD EPYC)."]}}